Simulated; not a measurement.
{"formula": "HfNiPdZn", "space_group": "F-43m", "property": "optical response and colour of a metal", "method": {"name": "r²SCAN", "program": "dft", "known_error": "In our tests on 21 metals, its reflectance near 633 nm missed the measured one by 4 percentage points in the median, but by 19 to 28 in copper, TiN and AuAl₂, and in an earlier test by 38 in VN."}, "notes": ["The spectrum is that of independent particles, without local fields or spin–orbit coupling. The free electrons' damping isn't calculated, but taken as 0.1 eV. The transitions between bands are smeared by 0.1 eV, and their lifetimes, which would smooth peaks and dips, are left out.", "A reflectance is a flat surface's at normal incidence, and the colour is that of its mirror reflection in daylight. They and ε are means over polarisations. The film is free-standing and has that mean ε, and the sunlight is AM1.5G. The sphere is far smaller than the wavelength, and a value for a range is a mean over photon energy.", "The lowest plasmon is taken as the first energy at which ε₁ rises through zero with an ε₂ under 2, or under 5 if that zero is sharp. The strongest peak of energy loss can lie far higher."], "values": {"unscreened_plasma_energy_of_free_electrons_eV": 5.42, "lowest_plasmon_eV": 6.1, "interband_onset_eV": null, "reflectance_percent": {"450 nm": 39, "550 nm": 40, "633 nm": 41, "650 nm": 42}, "permittivity_at_633_nm": {"ε1": -0.25, "ε2": 9.1}, "interband_ε2": {"0.5 eV": 66, "0.75 eV": 68, "1 eV": 33, "1.25 eV": 12, "1.5 eV": 7.5, "2 eV": 9.1, "3 eV": 9.9, "5 eV": 12}, "plasmonic_quality_−ε1/ε2_at_633_nm": 0.03, "colour_CIELAB": {"L*": 70, "a*": -1, "b*": 1, "C*": 2}, "sunlight_absorbed_by_an_opaque_piece_percent": 39, "daylight_through_a_10_nm_film_percent": 39, "absorption_of_a_small_sphere_in_water_um2_per_um3": {"400 to 700 nm": 21, "700 to 1350 nm": 7.2}, "mean_interband_ε2_from_800_to_2500_nm": 36}, "structure": {"cell": {"a": 6.198}, "sites": [["Hf", "4a", 0, 0, 0], ["Ni", "4c", 0.25, 0.25, 0.25], ["Pd", "4d", 0.75, 0.75, 0.75], ["Zn", "4b", 0.5, 0.5, 0.5]], "relaxed_in": "r²SCAN", "starting_structure": "a calculated one from the Open Quantum Materials Database"}, "ground_state": {"method": "r²SCAN", "program": "dft", "energy_above_hull_meV_per_atom": 60, "magnetic_order": "none"}, "notes_on_the_results": {"notes": ["The mean ε₁ first rises through zero at 1.98 eV, but with an ε₂ of 9.3 that is too damped to count as a plasmon. The lowest zero that is sharp, or has little loss, is the plasmon at 6.10 eV.", "Up to 8 eV, the mean ε₂ of the transitions between bands has local peaks of 14 at 4.7 eV and 8.4 at 6.4 eV. It is already over 1 at 0.3 eV, the lowest energy that is looked at, so no onset is given. A clear window, in which it stays under 1 just above the plasmon, is looked for only where the plasmon lies under 5 eV.", "Between 0.5 and 5 eV, a small sphere of it in water absorbs with its most prominent peak at 1.78 eV, where its cross-section for each volume is 25 μm² per μm³ and ε is −3.6 + 7.8i. By 5 eV that cross-section has risen further, to 46. The sphere's plasmon needs ε₁ near −3.5 and a small ε₂."]}, "run_times": {"this_property": ["r²SCAN single point with independent-particle optics (4 atoms, 1,024 k-points, 72 bands, k·p interpolation between the k-points): 31 s on 4 vCPUs (AMD EPYC)."]}}